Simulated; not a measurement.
{"formula": "KNbOBr2Cl2", "space_group": "C2", "property": "orbital make-up of the electronic states", "method": {"name": "r²SCAN+rVV10, with Löwdin's projections of the states", "program": "our DFT code", "known_error": "In our tests on 61 crystals, our DFT code and VASP agreed within 0.05 eV on a centre and 1 point on a share nine times in ten, but another choice of orbitals often changes a share by 10 to 60% of itself, and typically moves a centre by 0.1 eV, or by 0.3 for an early metal's d and 0.7 for a metal's p."}, "notes": ["Our DFT code projects the states on free atoms' orbitals, made orthogonal by Löwdin's method, and our own script averages over energy, so counts and shares are approximate.", "A shell's centre is the mean energy of the middle 80% of its filled states, over all its element's atoms, and its marks are the means around their 10% and 90% points. Its count includes its share of the bonds, so a formally empty shell has one too.", "What a shell has below the lowest energy that is counted, as in the 2s bands of N, O and F, is left out, so its count can be short.", "Energies are from the valence-band top, and states are counted down to −12 eV, or −17 for K 3p. A shell may have gaps between its marks, so its centre is a mean and needn't be a level. Weight in a distant band can pull a mark far out, and the centre too.", "The shares of the highest filled and the lowest empty state are means over any states that are degenerate with them. Those within 0.3 eV can differ, since a flatter band nearby can outweigh that state.", "The rest of the states lies in shells that aren't named, such as most elements' outer s, or in no orbital, as between the atoms. Most metals' empty p shells aren't projected on, so their neighbours' counts and shares take in part of that weight.", "These states are calculated without spin–orbit coupling, which would split Br 4p.", "The remaining notes are on the crystal's structure and ground state.", "The gap of a halide in r²SCAN+rVV10 is typically 25 to 35% too narrow, by our tests."], "values": {"filled_shells": {"K 3p": {"electrons_per_atom": 6.0, "centre_eV": -11.75, "lower_mark_eV": -11.8, "upper_mark_eV": -11.7}, "Nb 4d": {"electrons_per_atom": 2.9, "centre_eV": -3.23, "lower_mark_eV": -4.6, "upper_mark_eV": -1.8}, "O 2p": {"electrons_per_atom": 4.7, "centre_eV": -3.19, "lower_mark_eV": -4.9, "upper_mark_eV": -1.1}, "Br 4p": {"electrons_per_atom": 5.3, "centre_eV": -1.14, "lower_mark_eV": -2.9, "upper_mark_eV": -0.2}, "Cl 3p": {"electrons_per_atom": 5.4, "centre_eV": -1.89, "lower_mark_eV": -3.4, "upper_mark_eV": -0.7}}, "shares_within_0.3_eV_of_the_valence_band_top_percent": {"Br 4p": 78, "Cl 3p": 17, "O 2p": 3, "Nb 4d": 1, "the rest": 1}, "shares_within_0.3_eV_of_the_conduction_band_bottom_percent": {"Nb 4d": 71, "Br 4p": 13, "Cl 3p": 12, "the rest": 4}, "shares_of_the_highest_filled_state_percent": {"Br 4p": 97, "O 2p": 1, "Cl 3p": 1, "Nb 4d": 1, "the rest": 1}, "shares_of_the_lowest_empty_state_percent": {"Nb 4d": 73, "Cl 3p": 11, "Br 4p": 9, "the rest": 6}}, "structure": {"cell": {"a": 12.836, "b": 3.995, "c": 7.286, "beta": 104.86}, "sites": [["K", "2a", 0, 0, 0], ["Nb", "2b", 0, 0.4383, 0.5], ["O", "2b", 0, 0.9973, 0.5], ["Br", "4c", 0.1475, 0.5066, 0.3265], ["Cl", "4c", 0.1326, 0.5045, 0.798]], "relaxed_in": "r²SCAN+rVV10", "starting_structure": "a calculated one from the Open Quantum Materials Database"}, "ground_state": {"method": "r²SCAN+rVV10", "program": "our DFT code", "energy_above_hull_meV_per_atom": 5, "magnetic_order": "none"}, "notes_on_the_results": {"notes": ["The highest energy at which K 3p holds most of the states is −11.67 eV, and the next band begins 5.90 eV above that."]}, "run_times": {"this_property": ["Our DFT code, r²SCAN+rVV10 single point with density of states (7 atoms, 196 k-points, 1,800-point k-mesh for the density of states): 59 s on 16 vCPUs (Intel Xeon)."]}}